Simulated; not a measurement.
{"formula": "CaBi2Se4", "space_group": "R-3m", "property": "Raman spectrum", "method": {"name": "harmonic modes at Γ, from force constants by displacements in r²SCAN+rVV10, and Born charges and Raman tensors by perturbation theory in r²SCAN, with Placzek's formula for a powder's areas at 532 nm and 300 K, off resonance", "program": "The DFT code, with our own scripts for the modes, their symmetries and their areas", "known_error": "In our tests on 40 insulators, half of 110 measured Raman lines were met within 1.4%, and nine in ten within 7%; the line of largest area was the one that is measured strongest in 8 of 10 crystals (whose spectra we took from memory), and no efficiency was set against a measured one."}, "notes": ["Strongest means of largest area. Widths aren't calculated, and a narrow line may stand taller.", "Only a few kinds of bond are examined in naming a mode's motion, so it may also stretch others.", "The vibrations are calculated without spin–orbit coupling, which can shift them with such heavy atoms.", "The remaining notes are on the crystal's structure and ground state.", "The ground state's two gaps alone don't show whether spin–orbit coupling has inverted the bands.", "Without spin–orbit coupling, the gap in r²SCAN+rVV10 of a compound of Pb, Bi or Po can be far wider than the real one, as it is in PbTe and Bi₂Te₃.", "With spin–orbit coupling a gap in r²SCAN+rVV10 is usually too narrow, unless the bands are inverted, so it needn't be nearer the real one than the gap without."], "caution": "Some of these results are doubtful; see the notes after them.", "values": {"lines_allowed_by_symmetry": 6, "strongest_line_cm-1": 54, "strongest_line_percent_of_area": 33, "strongest_line_efficiency_1e-9_per_cm_per_sr": 12000, "total_efficiency_1e-9_per_cm_per_sr": 37000, "lines": [{"frequency_cm-1": 30, "symmetry": "Eg", "area_percent_of_strongest": null, "kinetic_energy_and_motion": "Bi 81%, Se 19%"}, {"frequency_cm-1": 54, "symmetry": "A1g", "area_percent_of_strongest": 100, "kinetic_energy_and_motion": "Bi 66%, Se 34%"}, {"frequency_cm-1": 105, "symmetry": "Eg", "area_percent_of_strongest": 73, "kinetic_energy_and_motion": "Se 89%; stretches Bi–Se"}, {"frequency_cm-1": 141, "symmetry": "Eg", "area_percent_of_strongest": 54, "kinetic_energy_and_motion": "Se 92%; stretches Bi–Se"}, {"frequency_cm-1": 162, "symmetry": "A1g", "area_percent_of_strongest": 39, "kinetic_energy_and_motion": "Se 100%; stretches Bi–Se"}, {"frequency_cm-1": 186, "symmetry": "A1g", "area_percent_of_strongest": 33, "kinetic_energy_and_motion": "Se 66%, Bi 34%; stretches Bi–Se"}], "optical_modes_by_where_symmetry_allows_them": {"Raman": "3A1g + 3Eg", "infrared": "3A2u + 3Eu"}, "mean_electronic_permittivity": 10.39}, "structure": {"cell": {"a": 4.159, "c": 39.674}, "sites": [["Ca", "3a", 0, 0, 0], ["Bi", "6c", 0, 0, 0.4257], ["Se", "6c", 0, 0, 0.131], ["Se", "6c", 0, 0, 0.2906]], "relaxed_in": "r²SCAN+rVV10", "starting_structure": "a calculated one from the Alexandria database"}, "ground_state": {"method": "r²SCAN+rVV10", "program": "dft", "energy_above_hull_meV_per_atom": 19, "magnetic_order": "none"}, "notes_on_the_results": {"notes": ["Its lines under 50 cm⁻¹ aren't counted among the strongest, in the shares or in the efficiencies. They lie close to the laser's own line, and their areas go nearly as the inverse square of an unsure frequency. As calculated, and in percent of the strongest line above 50 cm⁻¹, the area is 2 at 30 cm⁻¹.", "The line at 105 cm⁻¹ is 73% as strong as the strongest, so the calculation's error could make them change places.", "In the vibration at 54 cm⁻¹, with the largest move of an atom taken as 0.1 Å, the first-order changes of length include 0.00 to +0.03 Å for Bi–Se (2.85 to 3.10 Å long, and changing most at 3.10) and +0.03 Å for Ca–Se (2.94 Å long).", "For the three strongest lines above 50 cm⁻¹, the sites with at least 15% of the kinetic energy are: Bi (66%) and Se1 (26%) in the A1g line at 54 cm⁻¹; Se2 (73%) and Se1 (16%) in the Eg line at 105 cm⁻¹; Se1 (68%) and Se2 (25%) in the Eg line at 141 cm⁻¹. An element's sites are numbered in the structure's order.", "With a least direct gap of only 1.07 eV in r²SCAN+rVV10, the Raman strengths are rough, and in our test a gap of 1.2 eV gave ZnO the wrong strongest line. They grow fast as a gap narrows, so any error in the gap shows in them, and a laser of 2.33 eV that is near the real gap, or above it, gives other strengths, by resonance.", "A separate calculation of its harmonic spectrum, by frozen waves, found no imaginary mode at its own wavevectors."]}, "run_times": {"this_property": ["r²SCAN+rVV10 finite-difference Γ-point phonons with their ground state (7 atoms, 128 k-points): 33 s on 16 vCPUs (AMD EPYC).", "r²SCAN DFPT permittivity and Born charges with their ground state (7 atoms, 128 k-points, 432-point k-mesh for the density and further k-points of its own for the field's response): 45 s on 16 vCPUs (AMD EPYC).", "r²SCAN DFPT Raman tensors and χ⁽²⁾ with their ground state (7 atoms, 64 k-points, 1,024-point k-mesh for the density and further k-points of its own for the field's response): 9.0 min on 16 vCPUs (Intel Xeon).", "Together these used 2.8 vCPU-hours."]}}